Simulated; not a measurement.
{"formula": "Ti3GaN", "space_group": "Pm-3m", "property": "relaxed structure and formation energy", "method": {"name": "r²SCAN", "program": "dft", "known_error": "On compounds other than oxides and halides in our tests, it missed measured formation enthalpies by 0.06 eV per atom and volumes by 1.6% on average. Its competing phases and elements may have used any of our builds. Put on one zero, their energies agreed within 0.13 meV per atom in nine of ten, but about one magnetic run in fifty ended in another state."}, "notes": ["A learned potential took the relaxation's first steps, and DFT finished it. No distortion of lower symmetry was looked for, except any that an order of spins or orbitals brings, so the crystal may be unstable against one.", "The hull is built from a list of measured and predicted phases of these elements, in the same method. Most of those were relaxed by a learned potential and then loosely by DFT, which in a few left the potential's cell as it was.", "In our tests the cohesive energies of 22 transition metals missed by 0.4 eV per atom on average, and a compound carries its elements' errors in proportion.", "The states at the Fermi level are averaged over about 0.1 eV.", "The formation energy is relative to ω-Ti (lower in r²SCAN than its usual form), α-Ga and N₂ molecules."], "values": {"formation_energy_eV_per_atom": -1.064, "energy_above_hull_meV_per_atom": 111, "cohesive_energy_eV_per_atom": 5.4, "band_gap_eV": 0.0, "states_at_fermi_level_per_eV_per_atom": 0.82, "unenhanced_sommerfeld_coefficient_mJ_per_K2_per_mol_of_atoms": 1.94, "density_g_per_cm3": 5.51, "volume_Å3_per_atom": 13.7, "magnetic_order": "none", "list_of_orders": [{"order": "spins opposed in all of the bridged Ti–Ti pairs at 4.09 Å", "energy_meV_per_magnetic_atom": -1.1}, {"order": "no moments", "energy_meV_per_magnetic_atom": 0}], "dimensions_of_bonding": 3, "is_polar": false, "nearest_neighbours_Å": {"Ti–N": 2.05, "Ti–Ga": 2.89}, "neighbours": {"Ti": "2 N at 2.05 Å (180° apart), 8 Ti at 2.89 Å and 4 Ga at 2.89 Å", "Ga": "12 Ti at 2.89 Å [cuboctahedron]", "N": "6 Ti at 2.05 Å [NTi₆ octahedron]"}, "lowest_mixture_of_other_formulas": [{"formula": "Ti2N", "space_group": "P4_2/mnm", "share_of_atoms": 0.36, "formation_energy_eV_per_atom": -1.458, "structure_is_from": "the Materials Project"}, {"formula": "Ti5Ga3", "space_group": "I4/mcm", "share_of_atoms": 0.32, "formation_energy_eV_per_atom": -0.507, "structure_is_from": "the Materials Project"}, {"formula": "Ti2GaN", "space_group": "P6_3/mmc", "share_of_atoms": 0.32, "formation_energy_eV_per_atom": -1.325, "structure_is_from": "the Materials Project"}], "energy_above_that_mixture_meV_per_atom": 47}, "structure": {"cell": {"a": 4.092}, "sites": [["Ti", "3c", 0, 0.5, 0.5], ["Ga", "1a", 0, 0, 0], ["N", "1b", 0.5, 0.5, 0.5]], "relaxed_in": "r²SCAN", "before_relaxation": {"source": "a calculated one from the Open Quantum Materials Database", "space_group": "Pm-3m", "cell": {"a": 4.105}, "sites": [["Ti", "3c", 0, 0.5, 0.5], ["Ga", "1a", 0, 0, 0], ["N", "1b", 0.5, 0.5, 0.5]]}}, "notes_on_the_results": {"notes": ["The crystal lies 111 meV per atom above another structure of this formula, one from OQMD in space group Cmcm. That structure has a formation energy of −1.175 eV per atom and 13.5 Å³ per atom, and is listed with 10 atoms in its primitive cell. On its own mesh of k-points, that structure's gap is zero in r²SCAN.", "The relaxed crystal is itself among the listed phases, one built by analogy.", "No order of the spins is lower than this one, of those found from six collinear starts. The list's distances and energies, per magnetic atom, are from rougher runs with fewer k-points, on the structure relaxed from parallel spins. With the two compared states relaxed and with the full k-points, the lowest of them lies 7.1 meV per magnetic atom below this state, but it repeats an order of the crystal's own cell in a larger one, and isn't counted. In a metal such a difference can come from the two cells' k-meshes alone. The atoms that count as magnetic here are 1/3 of the Ti."]}, "run_times": {"relaxation_and_ground_state": ["The learned potential PET-MAD, first guess at the structure, which DFT may not use (5 atoms): 11 s on 4 vCPUs (AMD EPYC).", "r²SCAN single point, 12 runs: from 5 s (5 atoms, 500 k-points, light settings) to 20 s (10 atoms, 216 k-points, spin-polarised, light settings) on 4 vCPUs (AMD EPYC), summing to 1.7 min.", "r²SCAN single point (10 atoms, 864 k-points, spin-polarised): 15 s on 16 vCPUs (AMD EPYC).", "r²SCAN relaxation, 2 runs (5 atoms, 9×9×9 k-mesh, spin-polarised, 4 steps): 11 to 13 s each on 4 vCPUs (AMD EPYC).", "r²SCAN relaxation (10 atoms, 864 k-points, spin-polarised, 10 steps): 78 s on 16 vCPUs (AMD EPYC).", "r²SCAN single point with band energies (5 atoms, 686 k-points, bands at 140 k-points): 7 s on 4 vCPUs (AMD EPYC).", "Together these used 34 vCPU-minutes."]}}